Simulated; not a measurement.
{"formula": "Sc4Co2Pt", "space_group": "R-3m", "property": "electric field gradients and quadrupole couplings", "method": {"name": "r²SCAN", "program": "dft", "known_error": "These runs use the DFT code's usual PAW data, as the ground state did."}, "notes": ["The gradients are for atoms at rest. Vzz is the tensor's principal value of largest size. A coupling is the size of eQVzz/h, for the isotope's tabulated quadrupole moment Q (Stone, IAEA, INDC(NDS)-0833, 2021). A site's number counts its element's sites in the structure's order.", "Spin–orbit coupling is left out, which can move the gradients at and beside Pt. In our tests it moved some heavy elements' by next to nothing, and Bi's in Bi₂Se₃ by over half.", "We haven't compared a gradient at Pt with measurement, so the known error doesn't cover it.", "The gradients are those of the magnetic state, whose order, uneven filling of the orbitals or slight distortion can give a site a gradient or an asymmetry that the structure's symmetry forbids. Where it makes a site's atoms differ, the largest is given. An NQR line leaves out the hyperfine field of that order, which would split it.", "The remaining notes are on the crystal's structure and ground state.", "r²SCAN puts the magnetic metals Cr, Fe and Co too low in energy beside many of their compounds, so one that has been made can seem unstable, most of all where that element is among its competing phases.", "r²SCAN can give a metal moments that are too large, or that the real one lacks, and can choose the wrong order."], "caution": "Some of these results are doubtful; see the notes after them.", "structure": {"cell": {"a": 4.466, "c": 21.654}, "sites": [["Sc", "6c", 0, 0, 0.129], ["Sc", "6c", 0, 0, 0.381], ["Co", "6c", 0, 0, 0.2536], ["Pt", "3a", 0, 0, 0]], "relaxed_in": "r²SCAN", "starting_structure": "a calculated one from the Alexandria database"}, "values": {"sites": {"Sc1": {"Vzz_1e21_V_per_m2": -3.26, "asymmetry": 0.13, "isotope": "45Sc", "quadrupole_coupling_size_MHz": 17.4, "highest_NQR_line_MHz": 3.71}, "Sc2": {"Vzz_1e21_V_per_m2": 2.51, "asymmetry": 0.13, "isotope": "45Sc", "quadrupole_coupling_size_MHz": 13.3, "highest_NQR_line_MHz": 2.85}, "Co": {"Vzz_1e21_V_per_m2": -0.47, "asymmetry": 0.02, "isotope": "59Co", "quadrupole_coupling_size_MHz": 4.79, "highest_NQR_line_MHz": 1.03}, "Pt": {"Vzz_1e21_V_per_m2": -3.44, "asymmetry": 0.6, "Vzz_axis": "towards a neighbouring Co"}}}, "ground_state": {"method": "r²SCAN", "program": "dft", "energy_above_hull_meV_per_atom": 133, "magnetic_order": "antiferromagnetic"}, "notes_on_the_results": {"notes": ["At Pt, a coarser mesh of k-points changes the gradient by 6%.", "By Löwdin's projections in the DFT code, Pt's d orbitals hold 8.97 electrons, and dxy + dx²−y² − (dxz + dyz)/2 − dz² is 0.00, with z along the axis of Vzz. These counts move charge from anions to cations, so they compare only between sites with like neighbours, and to about 0.03 electron. A positive imbalance makes Vzz more positive, but uneven p orbitals, which aren't counted, often outweigh it.", "The gradient at Pt is what is left of large parts that cancel.", "At Sc1, Sc2 and Co, a coarser mesh of k-points may change the gradient by up to a quarter, or by 0.04 × 10²¹ V/m² where it is small."]}, "run_times": {"this_property": ["r²SCAN single point with electric field gradients (14 atoms, 686 k-points, spin-polarised): 2.9 min on 16 vCPUs (Intel Xeon).", "r²SCAN single point with electric field gradients on a coarser k-mesh as a check (14 atoms, 336 k-points, spin-polarised): 55 s on 16 vCPUs (Intel Xeon).", "r²SCAN single point, 2 runs (14 atoms, 336 k-points, spin-polarised): 62 to 64 s each on 16 vCPUs (AMD EPYC).", "Together these used 94 vCPU-minutes."]}}